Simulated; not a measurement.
{"formula": "Ba3SnP4", "space_group": "Pnma", "property": "refractive index and optical absorption", "method": {"name": "r²SCAN+rVV10 by independent particles, moved to HSE06's gap, without excitons, local fields, phonons or spin–orbit coupling", "program": "dft", "known_error": "In our tests on 54 crystals with direct gaps over 1.2 eV, it missed the refractive index measured below the gap by 3% on average, while Abbe numbers were about a quarter too high, and absorption near the edge was often only half the measured."}, "notes": ["Local fields, which are strong in a molecule or a molecular ion, would lower the index most along its bonds, and can halve the birefringence.", "The onsets share the error of HSE06's gap. In our tests on 150 semiconductors to which it gave 1 to 4 eV, HSE06 missed the measured gap by 0.3 eV on average, and was up to about 1 eV too narrow in ionic ones."], "caution": "Some of these results are doubtful; see the notes after them.", "values": {"refractive_index_at_long_wavelengths": 3.36, "electronic_permittivity": 11.3, "refractive_index_at_589_nm": 3.35, "refractive_index_at_589_nm_by_polarisation": {"along a": 3.79, "along b": 2.71, "along c": 3.57}, "birefringence_at_long_wavelengths": 0.69, "birefringence_at_589_nm": 1.077, "abbe_number": null, "onset_of_direct_absorption_at_1_per_μm_eV": 1.3, "onset_above_band_gap_eV": 0.21, "onset_of_direct_absorption_at_10_per_μm_eV": 1.36, "direct_absorption_at_589_nm_per_μm": 22, "efficiency_of_an_ideal_solar_cell_0.5_μm_thick_by_direct_absorption_percent": 26.3}, "structure": {"cell": {"a": 8.602, "b": 10.89, "c": 10.03}, "sites": [["Ba", "4c", 0.1631, 0.25, 0.093], ["Ba", "8d", 0.0496, 0.5495, 0.313], ["Sn", "4c", 0.2719, 0.25, 0.546], ["P", "4c", 0.0325, 0.25, 0.4077], ["P", "4c", 0.1928, 0.25, 0.7821], ["P", "8d", 0.1163, 0.5349, 0.9696]], "relaxed_in": "r²SCAN+rVV10", "starting_structure": "a calculated one from the Alexandria database"}, "ground_state": {"method": "r²SCAN+rVV10", "program": "dft", "energy_above_hull_meV_per_atom": 37, "magnetic_order": "none"}, "notes_on_the_results": {"notes": ["Every transition is moved up by 0.32 eV, which makes the least direct gap 1.20 eV, as in HSE06. The band gap in HSE06 is 1.09 eV, and without phonons nothing is absorbed between the two.", "The transition across r²SCAN+rVV10's least direct gap, at Γ, is forbidden or nearly so: its Kane energy 2|p|²/m is under 0.01 eV. The first transition at that point whose mean Kane energy is 1 eV or more lies 0.13 eV higher.", "Some polarisation reaches 1 per μm at 1.29 eV, and at 1.53 eV all of them do, a spread of 0.24 eV. By axis, it is first reached at 1.53 eV along a, 1.29 eV along b and 1.46 eV along c.", "Up to 8 eV, the mean ε₂, smoothed by 0.1 eV, has peaks of 10 at 1.5 eV and 11 at 3.7 eV.", "Light of 589 nm lies above the direct gap, so the index there is the real part of a complex one, which we haven't tested and which can change fast with the wavelength. The mean index rises by 0.0512 from 656 to 486 nm, for an Abbe number of 45.9, which doesn't count, since the crystal absorbs at or near those wavelengths.", "Sunlight (AM1.5G) offers 44.4 mA/cm² above the band gap of 1.09 eV, of which a film 500 nm thick on a mirror, with no reflection at its front, absorbs 36.2 by direct transitions. With only the radiative loss of a perfect absorber with that gap, a film's efficiency would be 26.3%.", "The remaining notes are on the crystal's structure and ground state.", "At its size, the gap in r²SCAN+rVV10 is typically 20 to 40% too narrow, by our tests, and can be under half the real one."]}, "run_times": {"this_property": ["HSE06 single point with band energies (32 atoms, 8 k-points, bands at 8 k-points): 37 s on 32 vCPUs (AMD EPYC).", "r²SCAN+rVV10 single point with independent-particle optics (32 atoms, 36 k-points, 353 bands, k·p interpolation between the k-points): 78 s on 16 vCPUs (AMD EPYC).", "r²SCAN+rVV10 single point with independent-particle optics (32 atoms, 36 k-points, 1 k-point for the optics, 110 empty bands): 35 s on 16 vCPUs (AMD EPYC).", "Together these used 50 vCPU-minutes."]}}